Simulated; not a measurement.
{"material": "amorphous SiO₂/largely crystalline HfO₂ with an oxide layer of 75% Zr and 25% Al", "family": "dipole layers between amorphous silica and largely crystalline hafnia", "design": {"dopant": "Zr", "codopant": "Al", "share": 25}, "added_cations_1e14_per_cm2": {"Al": 1.81, "Zr": 5.44}, "method": "Learned potentials made this structure. NEP89 quenched the two films, and PET-MAD relaxed them, and then, with every mass set to 25 u, melted the middle of the stack at 5000 K, held it at 3200 K for 4.5 ps, cooled it to 1400 K in 9 ps and then to 100 K, and relaxed it. r²SCAN at 500 eV (PAW, Γ point, dipole correction) then relaxed it for up to 12 steps, towards 0.12 eV/Å. Atoms tagged 0 stayed where the potentials put them, and those tagged 2 moved as one body. The undoped stacks' and crystalline oxides' values were calculated beforehand in the DFT code, with the same PAW files. A threshold shift is the vacuum step of a blank, which is the same stack with a layer of HfO₂, less this stack's.", "check_against_measurements": "This method missed its check: for six elements, differences between mean shifts were 0.32 V off, where 0.25 was allowed and predicting no change gives 0.44. That supports a large change's direction, and not its size. The other quantities are unchecked. Measured with Al alone, in other stacks: +40 mV for each 10¹⁴/cm² (Suarez-Segovia et al., IEEE Electron Device Letters), and +0.12 V for 0.56 nm of its oxide (Zheng et al., IEEE Transactions on Electron Devices, 2022). No measured shift was compared for Zr.", "limits": "There is no silicon channel, gate metal or fixed charge, and the layer was put at the interface by hand. The potentials have no explicit long-range electrostatics. PET-MAD's energies favour large dipoles more than r²SCAN's do, so it probably exaggerates differences between layers. The slab's free faces can set its gap. The melt's height is fixed by an assumed volume for each oxide, which the added thickness mostly repeats.", "note": "This is one small glass. Its step scatters from glass to glass by 0.6 to 1.2 V, depending on the layer, so only the mean of many is a prediction. A state's shares are as the DFT code divides it among the atoms, and another division would give other shares.", "zero_of_the_shifts": "The blank only adds HfO₂ to HfO₂, which should shift nothing, yet its vacuum step lies 0.26 ± 0.05 V from that of the stack with no layer, for an unknown cause. So the zero of these shifts is unsure by about that much, and those from the blank were mostly more negative than the measured ones. This layer's mean shift is negative from the blank and positive from the stack with no layer, so the calculation doesn't show which way it moves a threshold.", "threshold_shift_of_all_cells_V": {"mean": -0.049, "standard_error": 0.066, "cells": 128, "mean_from_the_stack_with_no_layer": 0.216}, "r2SCAN": {"vacuum_step_hafnia_less_silica_eV": -1.289, "slab_gap_eV": 4.21, "highest_filled_state_shares": {"O": 0.95, "Si": 0.0, "Hf": 0.05, "Zr": 0.0, "Al": 0.0}, "lowest_empty_state_shares": {"O": 0.29, "Si": 0.01, "Hf": 0.06, "Zr": 0.63, "Al": 0.0}, "threshold_shift_V": -0.129, "largest_force_left_eV_per_angstrom": 0.114, "dopants": {"Al": {"effective_coordination_number": 3.97, "oxygen_bond_angstrom": 1.744, "share_of_its_oxygens_on_Si": 0.62, "share_of_its_oxygens_on_Hf": 0.12}, "Zr": {"effective_coordination_number": 4.46, "oxygen_bond_angstrom": 2.027, "share_of_its_oxygens_on_Si": 0.3, "share_of_its_oxygens_on_Hf": 0.57}}, "Si_O_Si_bridges": 43, "oxygens_on_one_Si": 10, "O_O_bonds": 0}, "structure_from_the_learned_potentials": {"cell_angstrom": [10.5, 10.5, 29.0], "elements": "O O O O O O Si O O O O O Si Si O O Si O O Si O O Si Si O O O Si O Si Si O O O O O Si O O O Si O O Si Si Si O Si Si Si Si Si O O Si Si O O O O O Si O O Si O O O O O O O Hf O Hf Hf O Hf Hf Hf O Hf O O O O O O O Hf Hf O Hf Hf O O O O Hf O O O Hf O O O O Hf O O O O O Hf O O O Hf Hf Hf O Hf O O O Hf Hf O O O O O O O O O O Hf Hf O O O Hf O Zr Zr O O O O O Al O O O O Zr Zr O O O O Zr Al O O Zr", "tags": "11011101000011110100001111110101011001101010001011111001111110011000000121112121222212212121211121221121211211122111211112222122112212222121112211111111111111111111111", "positions_angstrom": [[7.727, 4.14, 15.228], [0.878, 0.652, 11.418], [5.738, 10.232, 6.247], [5.626, 6.947, 13.194], [2.077, 7.993, 14.602], [3.459, 0.421, 10.817], [6.43, 6.566, 7.475], [1.737, 7.87, 11.956], [1.25, 0.537, 7.36], [0.655, 1.933, 5.24], [3.642, 8.702, 6.685], [6.142, 5.999, 8.997], [7.189, 3.518, 12.527], [5.12, 6.789, 9.975], [10.035, 1.386, 9.061], [2.393, 10.288, 13.327], [0.728, 7.141, 7.876], [4.818, 2.453, 9.437], [9.621, 7.134, 5.33], [8.644, 1.46, 8.214], [10.139, 5.967, 7.634], [3.02, 0.403, 5.567], [4.931, 5.518, 12.685], [7.137, 0.576, 12.08], [6.532, 9.678, 12.732], [6.25, 0.921, 10.779], [10.115, 6.268, 11.537], [2.508, 8.594, 13.166], [0.461, 9.756, 5.134], [5.569, 8.389, 12.364], [0.999, 1.764, 8.397], [4.668, 5.71, 11.086], [2.16, 6.698, 7.224], [0.884, 7.371, 9.486], [6.741, 3.511, 10.977], [4.944, 6.432, 6.761], [1.363, 0.512, 5.744], [7.524, 2.413, 8.887], [10.024, 10.473, 13.521], [7.773, 0.113, 7.988], [3.7, 1.271, 9.432], [8.379, 9.39, 5.818], [6.777, 4.569, 18.191], [7.14, 9.61, 6.875], [4.124, 10.233, 6.625], [3.674, 7.267, 7.396], [2.793, 2.29, 12.524], [10.28, 2.947, 6.225], [0.43, 7.57, 11.025], [10.01, 5.138, 12.702], [10.043, 10.366, 11.913], [6.34, 2.337, 9.968], [8.672, 0.759, 16.434], [0.056, 8.493, 7.281], [9.87, 8.713, 5.828], [2.39, 0.856, 11.996], [8.623, 0.471, 11.46], [10.014, 8.88, 11.259], [3.523, 5.124, 13.313], [8.627, 4.273, 12.59], [7.12, 1.903, 18.098], [9.252, 5.818, 6.277], [8.962, 2.128, 6.763], [5.796, 8.031, 10.797], [1.172, 3.439, 16.146], [9.746, 4.379, 5.634], [3.961, 7.389, 8.991], [6.796, 8.162, 7.538], [7.65, 5.815, 6.683], [4.055, 0.388, 8.118], [0.745, 3.134, 7.54], [2.262, 2.026, 9.316], [5.22, 6.707, 22.335], [8.445, 4.403, 20.23], [5.396, 0.599, 18.501], [8.491, 5.667, 18.432], [5.22, 2.823, 23.809], [6.948, 8.43, 19.696], [3.47, 4.119, 23.439], [1.58, 0.599, 18.295], [1.72, 2.824, 23.811], [6.971, 9.37, 23.436], [10.47, 0.341, 22.05], [6.97, 2.87, 21.854], [4.808, 8.976, 15.561], [5.222, 8.076, 23.806], [5.22, 0.016, 23.861], [3.623, 10.417, 17.682], [3.468, 2.869, 21.854], [1.793, 5.766, 18.572], [3.47, 9.37, 23.436], [9.886, 5.922, 14.161], [6.968, 4.12, 23.438], [10.224, 3.476, 19.798], [1.76, 9.495, 19.648], [2.256, 1.504, 20.006], [3.47, 0.342, 22.047], [1.565, 0.195, 16.143], [8.718, 6.706, 22.336], [10.474, 8.12, 21.85], [10.363, 9.838, 18.042], [8.557, 1.803, 20.241], [10.47, 9.367, 23.438], [8.798, 9.513, 20.014], [3.471, 5.592, 22.049], [0.838, 7.465, 17.753], [5.314, 1.67, 20.223], [1.72, 6.706, 22.334], [4.554, 2.438, 18.012], [2.348, 3.467, 14.988], [4.922, 5.396, 16.311], [8.72, 8.075, 23.807], [8.72, 0.016, 23.866], [6.901, 3.179, 19.777], [9.214, 3.732, 17.904], [10.396, 5.475, 19.112], [10.471, 2.867, 21.856], [8.75, 0.504, 18.641], [0.027, 8.358, 19.553], [3.477, 3.093, 19.741], [1.198, 5.036, 16.599], [5.221, 1.456, 22.336], [3.471, 8.119, 21.852], [1.72, 5.265, 23.862], [5.22, 5.266, 23.863], [5.129, 5.704, 18.64], [1.72, 1.456, 22.338], [8.721, 2.825, 23.811], [6.576, 7.171, 17.945], [5.285, 7.021, 20.222], [8.716, 5.266, 23.865], [6.969, 5.592, 22.049], [1.769, 7.031, 20.226], [6.974, 8.12, 21.851], [1.72, 8.074, 23.805], [6.972, 0.344, 22.048], [1.721, 0.015, 23.864], [3.456, 8.401, 19.783], [10.469, 4.12, 23.44], [7.308, 7.084, 15.043], [5.111, 9.544, 19.836], [8.59, 7.11, 19.9], [8.722, 1.457, 22.339], [10.468, 5.592, 22.051], [10.184, 10.414, 15.464], [4.003, 3.447, 16.38], [9.859, 8.531, 15.515], [7.168, 1.933, 13.045], [7.008, 9.867, 18.232], [5.159, 4.298, 20.136], [10.48, 1.752, 18.675], [2.375, 3.811, 13.23], [4.462, 1.668, 15.476], [5.998, 4.398, 13.186], [9.204, 6.17, 16.636], [3.567, 7.132, 18.247], [5.707, 7.255, 15.978], [3.522, 10.464, 15.574], [1.714, 4.12, 19.924], [2.07, 2.617, 17.255], [0.801, 4.232, 12.707], [4.04, 8.705, 12.692], [0.512, 7.031, 15.796], [8.387, 5.749, 15.129], [10.331, 2.729, 15.634], [3.456, 4.59, 18.205], [8.38, 2.801, 16.446]]}, "structure_after_r2SCAN": {"cell_angstrom": [10.5, 10.5, 29.0], "elements": "O O O O O O Si O O O O O Si Si O O Si O O Si O O Si Si O O O Si O Si Si O O O O O Si O O O Si O O Si Si Si O Si Si Si Si Si O O Si Si O O O O O Si O O Si O O O O O O O Hf O Hf Hf O Hf Hf Hf O Hf O O O O O O O Hf Hf O Hf Hf O O O O Hf O O O Hf O O O O Hf O O O O O Hf O O O Hf Hf Hf O Hf O O O Hf Hf O O O O O O O O O O Hf Hf O O O Hf O Zr Zr O O O O O Al O O O O Zr Zr O O O O Zr Al O O Zr", "tags": "11011101000011110100001111110101011001101010001011111001111110011000000121112121222212212121211121221121211211122111211112222122112212222121112211111111111111111111111", "positions_angstrom": [[7.949, 4.101, 15.247], [0.972, 0.666, 11.454], [5.738, 10.232, 6.247], [5.801, 6.996, 13.16], [2.229, 7.957, 14.576], [3.519, 0.424, 10.801], [6.43, 6.566, 7.475], [1.828, 7.912, 11.934], [1.25, 0.537, 7.36], [0.655, 1.933, 5.24], [3.642, 8.702, 6.685], [6.142, 5.999, 8.997], [7.345, 3.535, 12.511], [5.144, 6.82, 9.969], [10.037, 1.384, 9.06], [2.528, 10.288, 13.335], [0.728, 7.141, 7.876], [4.848, 2.46, 9.464], [9.621, 7.134, 5.33], [8.644, 1.46, 8.214], [10.139, 5.967, 7.634], [3.02, 0.403, 5.567], [5.106, 5.562, 12.692], [7.239, 0.608, 12.078], [6.634, 9.704, 12.708], [6.35, 0.944, 10.779], [10.235, 6.267, 11.546], [2.627, 8.6, 13.152], [0.461, 9.756, 5.134], [5.682, 8.417, 12.323], [0.999, 1.764, 8.397], [4.743, 5.752, 11.111], [2.16, 6.698, 7.224], [0.909, 7.389, 9.476], [6.822, 3.53, 10.98], [4.944, 6.432, 6.761], [1.363, 0.512, 5.744], [7.533, 2.434, 8.864], [10.156, 10.436, 13.558], [7.773, 0.113, 7.988], [3.722, 1.285, 9.422], [8.379, 9.39, 5.818], [7.062, 4.602, 18.232], [7.14, 9.61, 6.875], [4.124, 10.233, 6.625], [3.674, 7.267, 7.396], [2.936, 2.282, 12.537], [10.28, 2.947, 6.225], [0.509, 7.59, 11.028], [10.185, 5.119, 12.696], [10.141, 10.368, 11.95], [6.381, 2.362, 9.977], [8.933, 0.758, 16.461], [0.056, 8.493, 7.281], [9.87, 8.713, 5.828], [2.493, 0.855, 12.015], [8.737, 0.507, 11.5], [10.086, 8.892, 11.274], [3.732, 5.121, 13.363], [8.823, 4.218, 12.545], [7.398, 1.924, 18.126], [9.252, 5.818, 6.277], [8.962, 2.128, 6.763], [5.856, 8.071, 10.744], [1.434, 3.428, 16.173], [9.746, 4.379, 5.634], [3.961, 7.389, 8.991], [6.796, 8.162, 7.538], [7.65, 5.815, 6.683], [4.055, 0.388, 8.118], [0.745, 3.134, 7.54], [2.279, 2.029, 9.299], [5.515, 6.738, 22.354], [8.735, 4.43, 20.259], [5.671, 0.626, 18.517], [8.779, 5.683, 18.464], [5.514, 2.854, 23.828], [7.225, 8.454, 19.713], [3.765, 4.15, 23.458], [1.867, 0.61, 18.303], [2.015, 2.855, 23.83], [7.266, 9.401, 23.455], [10.765, 0.372, 22.069], [7.265, 2.901, 21.873], [5.029, 8.979, 15.534], [5.518, 8.107, 23.826], [5.515, 0.047, 23.88], [3.907, 10.447, 17.678], [3.763, 2.9, 21.873], [2.067, 5.776, 18.585], [3.765, 9.401, 23.455], [10.063, 5.882, 14.162], [7.263, 4.15, 23.458], [10.51, 3.491, 19.816], [2.046, 9.508, 19.65], [2.563, 1.516, 20.012], [3.765, 0.373, 22.066], [1.826, 0.193, 16.152], [9.013, 6.737, 22.356], [10.768, 8.151, 21.869], [10.645, 9.848, 18.047], [8.857, 1.829, 20.26], [10.765, 9.398, 23.457], [9.091, 9.535, 20.039], [3.766, 5.623, 22.068], [1.083, 7.457, 17.758], [5.613, 1.695, 20.238], [2.015, 6.737, 22.353], [4.826, 2.459, 18.031], [2.591, 3.462, 15.002], [5.194, 5.407, 16.339], [9.016, 8.106, 23.826], [9.015, 0.047, 23.885], [7.194, 3.208, 19.803], [9.484, 3.732, 17.948], [10.678, 5.487, 19.14], [10.766, 2.898, 21.876], [9.041, 0.516, 18.672], [0.316, 8.38, 19.56], [3.766, 3.113, 19.758], [1.45, 5.021, 16.631], [5.516, 1.487, 22.355], [3.766, 8.15, 21.871], [2.015, 5.296, 23.881], [5.515, 5.297, 23.882], [5.407, 5.722, 18.668], [2.015, 1.487, 22.357], [9.016, 2.856, 23.83], [6.84, 7.21, 17.961], [5.569, 7.05, 20.242], [9.011, 5.296, 23.884], [7.264, 5.623, 22.068], [2.051, 7.053, 20.239], [7.269, 8.151, 21.87], [2.015, 8.105, 23.824], [7.268, 0.375, 22.067], [2.016, 0.046, 23.883], [3.738, 8.416, 19.808], [10.764, 4.151, 23.459], [7.507, 7.039, 15.022], [5.383, 9.571, 19.846], [8.876, 7.135, 19.911], [9.017, 1.488, 22.358], [10.763, 5.623, 22.07], [10.433, 10.398, 15.498], [4.266, 3.468, 16.394], [10.074, 8.518, 15.564], [7.263, 1.962, 13.041], [7.292, 9.895, 18.271], [5.441, 4.325, 20.161], [10.774, 1.757, 18.698], [2.572, 3.817, 13.249], [4.74, 1.682, 15.516], [6.219, 4.483, 13.182], [9.42, 6.142, 16.631], [3.837, 7.15, 18.273], [5.943, 7.274, 16.004], [3.78, 10.49, 15.575], [2.001, 4.135, 19.936], [2.348, 2.617, 17.272], [1.012, 4.262, 12.7], [4.148, 8.692, 12.659], [0.708, 7.005, 15.807], [8.583, 5.712, 15.138], [10.592, 2.718, 15.673], [3.74, 4.607, 18.222], [8.646, 2.797, 16.488]]}, "run_times": ["melt and quench of 2 cells with the learned potential PET-MAD, 64 runs (167 atoms): 2,811 to 7,148 s each on 4 vCPUs (AMD EPYC, Intel Xeon).", "r²SCAN relaxation, 128 runs (167 atoms): 130 to 963 s each on 16 vCPUs (AMD EPYC, Intel Xeon).", "HSE06 single point, 4 runs (167 atoms): 444 to 1,041 s each on 16 vCPUs (AMD EPYC, Intel Xeon)."]}